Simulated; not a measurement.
{"formula": "Y6Mg5Al", "space_group": "Cmmm", "property": "Bader charges", "method": {"name": "r²SCAN, with Bader's analysis of the density", "program": "our DFT code", "known_error": "In our tests on over 100 crystals, our DFT code's and VASP's mean charges of an element differed by 0.01 e in the median, and by about 0.3 e at most, in perchlorates, where our DFT code's match a calculation with all the electrons."}, "notes": ["Sites are numbered by element in the order of the structure's list, and are given only where an element's atoms differ by 0.05 e or more.", "A Bader charge is not an oxidation state: in a salt it's usually smaller, and in an alloy it also counts how the atoms share the space.", "Our own script averages the atoms' charges, and gives any maximum of the density on a bond between two like atoms of a non-metal or metalloid to those atoms.", "Electrons between the atoms, as in an electride, count as an atom's unless the density has a maximum there."], "structure": {"cell": {"a": 5.335, "b": 16.029, "c": 7.539}, "sites": [["Y", "4k", 0, 0, 0.2594], ["Y", "8n", 0, 0.3379, 0.2559], ["Mg", "2b", 0.5, 0, 0], ["Mg", "4i", 0, 0.1682, 0], ["Mg", "4j", 0, 0.1714, 0.5], ["Al", "2c", 0.5, 0, 0.5]], "relaxed_in": "r²SCAN", "starting_structure": "a calculated one from the Alexandria database"}, "values": {"mean_charges_e": {"Y": 1.09, "Mg": -0.8, "Al": -2.54}, "charges_of_unlike_sites_e": {"Y1": 1.14, "Y2": 1.07, "Mg1": -0.78, "Mg2": -0.89, "Mg3": -0.73}, "mean_basin_volumes_Å3": {"Y": 22.4, "Mg": 29.1, "Al": 42.4}}, "ground_state": {"method": "r²SCAN", "program": "our DFT code", "energy_above_hull_meV_per_atom": 2, "magnetic_order": "none"}, "run_times": {"this_property": ["Our DFT code, r²SCAN single point with Bader charges (12 atoms, 270 k-points): 11 s on 16 vCPUs (AMD EPYC)."]}}